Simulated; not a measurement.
{"formula": "CaHfTaIr2", "space_group": "I-4m2", "property": "plasma frequency and Fermi velocity", "method": {"name": "r²SCAN", "program": "The DFT code and BoltzTraP2 26.3.1", "known_error": "In our tests on 28 metals, its plasma frequencies missed the measured ones by 13% in the median and were mostly too high, most of all in the magnets Fe and FeSn, at 1.7 and 2.6 times the measured."}, "notes": ["BoltzTraP2 interpolated the bands from 180 irreducible k-points. The sums over the Fermi surface are at 300 K, without spin–orbit coupling. The plasma frequency is Drude's, unscreened. All electrons are taken to have one mean free path λ, which isn't calculated. Correlations that make electrons heavier are left out."], "structure": {"cell": {"a": 4.449, "c": 10.704}, "sites": [["Ca", "2a", 0, 0, 0], ["Hf", "2c", 0, 0.5, 0.25], ["Ta", "2d", 0, 0.5, 0.75], ["Ir", "4e", 0, 0, 0.3796]], "relaxed_in": "r²SCAN", "starting_structure": "a calculated one from the Alexandria database"}, "values": {"plasma_frequency_eV": 3.54, "rms_fermi_velocity_1e5_m_per_s": 4.29, "resistivity_times_mean_free_path_1e-16_ohm_m2": 17.9, "lowest_plasma_frequency_eV": 3.47, "highest_plasma_frequency_eV": 3.68, "resistivity_times_mean_free_path_along_best_axis_1e-16_ohm_m2": 16.0, "resistivity_times_mean_free_path_along_worst_axis_1e-16_ohm_m2": 19.0}, "ground_state": {"method": "r²SCAN", "program": "dft", "energy_above_hull_meV_per_atom": 10, "magnetic_order": "none"}, "notes_on_the_results": {"notes": ["The plasma frequency is 3.47 eV in the ab plane and 3.68 along c, with a root mean square of 3.54. On their own k-mesh, these sums have 0.55 states per eV and atom at the Fermi level.", "The resistivity times λ is 19.0 × 10⁻¹⁶ Ω m² in the ab plane and 16.0 along c, with a harmonic mean of 17.9."]}, "run_times": {"this_property": ["r²SCAN single point with band energies, 3 runs (5 atoms, 400 k-points): from 18 s (bands at 89 k-points) to 41 s (bands at 320 k-points) on 4 vCPUs (AMD EPYC), summing to 85 s.", "BoltzTraP2, band interpolation and Boltzmann transport, 2 runs (5 atoms, 3 bands): 3 s (89 irreducible k-points) and 3 s (180 irreducible k-points) on 4 vCPUs (AMD EPYC).", "Together these used 6.1 vCPU-minutes."]}}